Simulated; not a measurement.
{"formula": "GaAl2Sb3", "space_group": "Cc", "property": "point defect", "of": {"defect": "interstitial H"}, "method": {"name": "DD-RSH-CAM supercell at one k-point, with the atoms held where r²SCAN+rVV10 left them after a search in PBEsol, and corrected for its size", "program": "Our DFT code for the hybrid's energies, with VASP 6.6.1 for the search and the defect's orbitals, our DFT code for the band gap and the permittivities, and pydefect 0.10.1 for the correction", "known_error": "Hydrogen's levels were 0.13 eV from measured ones on average in eight semiconductors. Those checks against measurement, and any on this hybrid's levels in the notes, took its energies from VASP, and weren't repeated with our DFT code's, which are used here."}, "notes": ["Charges from +1 to −1 were calculated, in a supercell of 48 atoms whose images lie 11.5 Å apart. There, at one mean-value k-point, away from Γ, VASP relaxed eleven defect structures with PBEsol, and then, with r²SCAN+rVV10, the best at each charge that the defect held. A relaxation stops, often at its first step in the second functional, once it is predicted to gain under 4 meV more in the first or 8 meV in the second, and that gain is counted. One that runs out of steps may have up to 50 meV left. The size correction (after Kumagai and Oba) uses a static permittivity of 12.7 to 12.8 by axis.", "Only its likeliest places were calculated, so a lower one may have been missed. Only the nearest neighbours are listed, so longer bonds may be left out.", "The remaining notes are on the crystal's structure and ground state.", "The gap in r²SCAN+rVV10 is typically 20 to 30% too narrow, by our tests.", "With spin–orbit coupling a gap in r²SCAN+rVV10 is usually too narrow, so it needn't be nearer the real one than the gap without."], "structure": {"cell": {"a": 7.518, "b": 13.024, "c": 7.519, "beta": 109.38}, "sites": [["Ga", "4a", 0, 0.0828, 0], ["Al", "4a", -0.0003, 0.2496, 0.5], ["Al", "4a", 0.0005, 0.4165, 1.0003], ["Sb", "4a", 0.1244, 0.0826, 0.3736], ["Sb", "4a", 0.1244, 0.2489, 0.8752], ["Sb", "4a", 0.1266, 0.4166, 0.3756]], "relaxed_in": "r²SCAN+rVV10", "starting_structure": "a calculated one from the Alexandria database"}, "values": {"host_band_gap_eV": 1.64, "stable_charges": [1, -1], "transition_levels": [{"charges": "+1/-1", "above_valence_band_eV": 0.54, "below_conduction_band_eV": 1.1}]}, "ground_state": {"method": "r²SCAN+rVV10", "program": "our DFT code", "energy_above_hull_meV_per_atom": 3, "magnetic_order": "none"}, "notes_on_the_results": {"notes": ["VASP then ran DD-RSH-CAM on three of the defect's structures and on the perfect cell, with the atoms held. Those are the states that were stable in r²SCAN or might become so, and the hybrid hasn't tested any other charge. The valence-band top is the perfect cell's highest level, moved by r²SCAN's step from its k-point to the true top, and the gap of 1.6 eV is DD-RSH-CAM's by our DFT code. These values leave out spin–orbit coupling, which narrows the ground state's gap by 0.21 eV. DD-RSH-CAM's share of exact exchange falls from 100% at short range to 9% at long range, which is the inverse of the crystal's electronic permittivity, and is half way between at 0.4 Å. Our DFT code then ran each of VASP's DD-RSH-CAM supercells again, with its own PAW files, starting from VASP's spins, and sought no other spin. The hybrid's energies and forces, the potentials for its size corrections and the perfect cell's levels are all our DFT code's. VASP's runs give only the shapes and heights of the defect's orbitals, which decide whether a state counts, and the atoms' shares of the spin.", "As the Fermi level rises through the gap, the defect's charge goes from +1 to −1. (+1/−1) lies 0.54 eV above the valence-band top and 1.10 eV below the conduction-band bottom. It takes more than one electron at once (negative U), and there the charge 0 lies 0.51 eV higher by a hydrogen-like estimate.", "Counting from the valence-band top, the study from r²SCAN+rVV10's energies, in HSE06's gap of 1.6 eV, has (+1/−1) at 0.47 eV. That puts (+1/−1) 1.12 eV below HSE06's conduction-band bottom.", "At a charge of +1, it has 1 Sb at 1.74 Å and 1 Ga at 1.80 Å. At a charge of −1, it has 2 Al at 1.77 to 1.85 Å."]}, "run_times": {"this_property": ["Our DFT code, r²SCAN DFPT permittivity and Born charges with their ground state (12 atoms, 4×4×4 k-mesh, 6×6×6 k-mesh for the density and further k-points of its own for the field's response): 4.2 min on 16 vCPUs (AMD EPYC).", "Our DFT code, RPA@r²SCAN dielectric matrix at one q-point with its ground state (12 atoms, 1 k-point, 1,449 empty bands, 150 eV screening cutoff): 29 s on 16 vCPUs (AMD EPYC).", "Our DFT code, DD-RSH-CAM single point (12 atoms, 36 k-points): 2.4 min on 16 vCPUs (AMD EPYC).", "Our DFT code, DD-RSH-CAM's screened stand-in single point with band energies (12 atoms, 36 k-points, bands at 3 k-points): 3.2 min on 16 vCPUs (AMD EPYC).", "Our DFT code, r²SCAN single point, 2 runs (12 atoms): 10 s (3×3×3 k-mesh) and 43 s (5×5×5 k-mesh) on 4 vCPUs.", "Our DFT code, r²SCAN single point with band energies (12 atoms, 3×3×3 k-mesh, bands at 76 k-points): 12 s on 16 vCPUs (Intel Xeon).", "Our DFT code, r²SCAN single point with band energies, 4 runs (12 atoms): from 11 s (3×3×3 k-mesh, bands at 9 k-points) to 20 s (4×4×4 k-mesh, bands at 4 k-points) on 4 vCPUs (AMD EPYC), summing to 67 s.", "Our DFT code, HSE06 single point with band energies (12 atoms, 36 k-points, bands at 2 k-points): 2.2 min on 16 vCPUs (AMD EPYC).", "Our DFT code, r²SCAN DFPT Γ-point phonons, permittivity and Born charges with their ground state (12 atoms, 4×4×4 k-mesh, 6×6×6 k-mesh for the density and further k-points of its own for the field's response): 4.3 min on 16 vCPUs (AMD EPYC).", "pydefect, finite-size charge corrections, 15 runs: 1 to 3 s each on 4 vCPUs (Intel Xeon), summing to 32 s.", "Our DFT code, DD-RSH-CAM single point of a supercell, 4 runs (1 k-point): from 2.4 min (49 atoms) to 13 min (49 atoms, spin-polarised) on 4 vCPUs (Intel Xeon), summing to 28 min.", "Its runs, timed or not, include those on the perfect crystal, and the semilocal search for the defect's structures."]}}